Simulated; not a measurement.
{"formula": "KAsF6", "space_group": "R-3", "property": "relaxed structure and formation energy", "method": {"name": "r²SCAN", "program": "dft", "known_error": "On oxides and halides in our tests, it missed measured formation enthalpies by 0.07 eV per atom and volumes by 1% on average. Its competing phases and elements may have used one too. Put on one zero, their energies agreed within 0.13 meV per atom in nine of ten, but about one magnetic run in fifty ended in another state."}, "notes": ["The hull is built from a list of measured and predicted phases of these elements, in the same method. Most of those were relaxed by a learned potential and then loosely by DFT, which in a few left the potential's cell as it was.", "The formation energy is relative to bcc K, black As (not its usual form) and F₂ molecules.", "The gap of a halide in r²SCAN is typically 25 to 35% too narrow, by our tests."], "values": {"formation_energy_eV_per_atom": -2.645, "energy_above_hull_meV_per_atom": 0, "cohesive_energy_eV_per_atom": 3.77, "band_gap_eV": 6.55, "gap_is_direct": true, "least_direct_gap_eV": 6.55, "density_g_per_cm3": 3.43, "volume_Å3_per_atom": 13.8, "magnetic_order": "none", "dimensions_of_bonding": 3, "is_polar": false, "nearest_neighbours_Å": {"As–F": 1.74, "K–F": 2.86}, "neighbours": {"K": "12 F (6 at 2.86 and 6 at 2.93 Å)", "As": "6 F at 1.74 Å [AsF₆ octahedron]", "F": "1 As at 1.74 Å and 2 K at 2.86 and 2.93 Å"}, "lowest_mixture_of_other_formulas": [{"formula": "K2(AsF6)F2", "space_group": "C2/m", "share_of_atoms": 0.458, "formation_energy_eV_per_atom": -2.446, "structure_is_from": "Alexandria"}, {"formula": "AsF5", "space_group": "P6_3/mmc", "share_of_atoms": 0.375, "formation_energy_eV_per_atom": -2.216, "structure_is_from": "the Materials Project"}, {"formula": "K2AsF5", "space_group": "Cmcm", "share_of_atoms": 0.167, "formation_energy_eV_per_atom": -2.694, "structure_is_by_analogy": true}], "energy_above_that_mixture_meV_per_atom": -243}, "measured": ["Measured at 291 K: a = 7.348 Å and c = 7.274 Å (Peterková et al., Acta Crystallographica B, 1998; COD 2003120). The relaxed volume is 2.6% smaller. In the measured cell, the relaxed fractional coordinates put every atom within 0.15 Å of its measured place.", "The measured highest infrared-active phonon that isn't an LO mode is 703 cm⁻¹, by infrared absorption, on a powder in a KBr pellet (Lawless, NASA CR-72640, 1970).", "The measured quadrupole coupling of its As atoms is 2.87 MHz, for ⁷⁵As, at 293 K, by nuclear magnetic resonance, on a powder (Faucher, thesis, 2016).", "Measured: volume 14.17 Å³/atom (291 K, diffraction)."], "structure": {"cell": {"a": 7.303, "c": 7.17}, "sites": [["K", "3a", 0, 0, 0], ["As", "3b", 0, 0, 0.5], ["F", "18f", 0.0682, 0.2181, 0.6421]], "relaxed_in": "r²SCAN", "before_relaxation": {"source": "a measured one from the Crystallography Open Database", "space_group": "R-3", "cell": {"a": 7.348, "c": 7.274}, "sites": [["K", "3a", 0, 0, 0], ["As", "3b", 0, 0, 0.5], ["F", "18f", 0.0873, 0.2165, 0.6381]]}}, "notes_on_the_results": {"notes": ["DFT reaches this structure both by itself and after a learned potential has taken the relaxation's first steps. No distortion of lower symmetry was looked for, except any that an order of spins or orbitals brings, so the crystal may be unstable against one.", "Another structure of this formula, one from the Materials Project in space group R-3m, lies 2 meV per atom above the crystal, which counts as a tie, and has nearly the same volume.", "No moments survive from a start with parallel spins.", "The band gap is direct, at Γ."]}, "run_times": {"relaxation_and_ground_state": ["r²SCAN single point, 3 runs (8 atoms): from 6 s (100 k-points, spin-polarised) to 8 s (325 k-points) on 4 vCPUs, summing to 21 s.", "r²SCAN relaxation, 2 runs (8 atoms): 7 s (54 k-points, 5 steps) and 13 s (100 k-points, 6 steps) on 4 vCPUs.", "r²SCAN single point with band energies, 2 runs (8 atoms, 100 k-points): 4 s (bands at 3 k-points) and 10 s (bands at 108 k-points) on 4 vCPUs.", "Together these used 3.7 vCPU-minutes."]}}